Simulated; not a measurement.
{"series": "Binding of C₆H₄O₂²⁻, to give Al(III) with n × catecholate, at a net charge of +3 − 2n", "what_changes": "the number of ligands, n", "about": "These values are gathered from the members' own records, and the series may have further members that aren't given here. A pair of members is compared in the methods that have both. The methods disagree on it if two put it in opposite orders, each by more than any stated margin, and it's otherwise too close to tell if one is within that margin. Signs are counted likewise. A percentage is null where the mean size is within the margin. Agreement between methods doesn't show that they're right.", "quantities": [{"quantity": "log₁₀ K of binding, with 12 outer waters", "methods_and_checks": ["Single points in def2-TZVPD and SMD water, with any CCSD(T) in a local approximation (DLPNO) and near its basis limit, on B3LYP-D4's structures and vibrations of the lowest forms that a learned potential proposed, at 25 °C. Any CCSD(T) has ωB97M-V's outer waters. All methods share their arrangements, which scatter by about 6 kJ/mol a solute, so small differences between members may be chance. Against 553 binding constants that were measured, or follow from measured constants, ωB97M-V's values with 12 outer waters were 2.5 powers of ten off on average (50% of their mean size), with a mean error of +1.8. The other methods' average misses were: PBE0-D3(BJ) 3.3, r²SCAN-D4 2.9, CCSD(T) 2.5 (on 131). Between like-charged cases that differ only in the ion or the ligand, the 2741 changes were off by 67% of their measured mean size, and 92% of the 1754 of a power of ten or more had the right sign. Within one oxidation state, the 2708 changes were off by 67% of their measured mean size, and 92% of the 1736 of a power of ten or more had the right sign. The check of ωB97M-V, whose marks were 2 powers of ten, 50% and 85%, was missed."], "members": [{"member": "n = 1", "note": "[Al(H₂O)₆]³⁺ + C₆H₄O₂²⁻ ⇌ [Al(C₆H₄O₂)(H₂O)₄]⁺ + 2 H₂O.", "ωB97M-V": 20.5, "PBE0-D3(BJ)": 19.6, "r²SCAN-D4": 17.8, "CCSD(T)": 20.1}, {"member": "n = 2", "note": "[Al(C₆H₄O₂)(H₂O)₄]⁺ + C₆H₄O₂²⁻ ⇌ [Al(C₆H₄O₂)₂(H₂O)₂]⁻ + 2 H₂O.", "ωB97M-V": 16.3, "PBE0-D3(BJ)": 15.2, "r²SCAN-D4": 13.7}, {"member": "n = 3", "note": "[Al(C₆H₄O₂)₂(H₂O)₂]⁻ + C₆H₄O₂²⁻ ⇌ [Al(C₆H₄O₂)₃]³⁻ + 2 H₂O.", "ωB97M-V": 12.7, "PBE0-D3(BJ)": 10.9, "r²SCAN-D4": 9.5}], "agreement": {"margin": 0.5, "all methods": {"on_each_member's_sign": {"agree": 3, "disagree": 0}, "on_each_pair's_order": {"agree": 3, "disagree": 0}}, "PBE0-D3(BJ) against ωB97M-V": {"on_each_member's_sign": {"agree": 3, "disagree": 0}, "on_each_pair's_order": {"agree": 3, "disagree": 0}, "mean_difference": -1.27, "mean_absolute_difference_as_percent_of_the_mean_size": 7.7, "mean_absolute_difference_in_changes_between_members_as_percent_of_their_mean_size": 11.5}, "r²SCAN-D4 against ωB97M-V": {"on_each_member's_sign": {"agree": 3, "disagree": 0}, "on_each_pair's_order": {"agree": 3, "disagree": 0}, "mean_difference": -2.83, "mean_absolute_difference_as_percent_of_the_mean_size": 17.2, "mean_absolute_difference_in_changes_between_members_as_percent_of_their_mean_size": 7.7}}}, {"quantity": "log₁₀ K of binding, with no outer waters", "methods_and_checks": ["Single points in def2-TZVPD and SMD water, with any CCSD(T) in a local approximation (DLPNO) and near its basis limit, on B3LYP-D4's structures and vibrations of the lowest forms that a learned potential proposed, at 25 °C. Each species' form was chosen by ωB97M-V, allowing for outer waters, and so needn't be its lowest without them, or in another method. Against 553 binding constants that were measured, or follow from measured constants, ωB97M-V's values with no outer waters were 9.3 powers of ten off on average (185% of their mean size), with a mean error of +9.3. The other methods' average misses were: PBE0-D3(BJ) 10.0, r²SCAN-D4 10.1, LC-ωPBE-D3(BJ) 10.4, CCSD(T) 9.1 (on 188). Between like-charged cases that differ only in the ion or the ligand, the 2741 changes were off by 121% of their measured mean size, and 93% of the 1754 of a power of ten or more had the right sign. Within one oxidation state, the 2708 changes were off by 120% of their measured mean size, and 93% of the 1736 of a power of ten or more had the right sign. The check of ωB97M-V, whose marks were 2 powers of ten, 50% and 85%, was missed."], "members": [{"member": "n = 1", "note": "[Al(H₂O)₆]³⁺ + C₆H₄O₂²⁻ ⇌ [Al(C₆H₄O₂)(H₂O)₄]⁺ + 2 H₂O.", "ωB97M-V": 41.8, "PBE0-D3(BJ)": 41.0, "r²SCAN-D4": 40.0, "LC-ωPBE-D3(BJ)": 42.4, "CCSD(T)": 41.4}, {"member": "n = 2", "note": "[Al(C₆H₄O₂)(H₂O)₄]⁺ + C₆H₄O₂²⁻ ⇌ [Al(C₆H₄O₂)₂(H₂O)₂]⁻ + 2 H₂O.", "ωB97M-V": 33.4, "PBE0-D3(BJ)": 32.7, "r²SCAN-D4": 32.0, "LC-ωPBE-D3(BJ)": 34.0}, {"member": "n = 3", "note": "[Al(C₆H₄O₂)₂(H₂O)₂]⁻ + C₆H₄O₂²⁻ ⇌ [Al(C₆H₄O₂)₃]³⁻ + 2 H₂O.", "ωB97M-V": 21.3, "PBE0-D3(BJ)": 20.6, "r²SCAN-D4": 20.8, "LC-ωPBE-D3(BJ)": 21.5}], "agreement": {"margin": 0.5, "all methods": {"on_each_member's_sign": {"agree": 3, "disagree": 0}, "on_each_pair's_order": {"agree": 3, "disagree": 0}}, "PBE0-D3(BJ) against ωB97M-V": {"on_each_member's_sign": {"agree": 3, "disagree": 0}, "on_each_pair's_order": {"agree": 3, "disagree": 0}, "mean_difference": -0.733, "mean_absolute_difference_as_percent_of_the_mean_size": 2.3, "mean_absolute_difference_in_changes_between_members_as_percent_of_their_mean_size": 0.5}, "r²SCAN-D4 against ωB97M-V": {"on_each_member's_sign": {"agree": 3, "disagree": 0}, "on_each_pair's_order": {"agree": 3, "disagree": 0}, "mean_difference": -1.23, "mean_absolute_difference_as_percent_of_the_mean_size": 3.8, "mean_absolute_difference_in_changes_between_members_as_percent_of_their_mean_size": 6.3}, "LC-ωPBE-D3(BJ) against ωB97M-V": {"on_each_member's_sign": {"agree": 3, "disagree": 0}, "on_each_pair's_order": {"agree": 3, "disagree": 0}, "mean_difference": 0.467, "mean_absolute_difference_as_percent_of_the_mean_size": 1.5, "mean_absolute_difference_in_changes_between_members_as_percent_of_their_mean_size": 2.0}}}, {"quantity": "the product's shortest bond from the centre to that ligand, in Å", "methods_and_checks": ["B3LYP-D4 in C-PCM water, with no outer waters. Each species' form was chosen by ωB97M-V, allowing for outer waters, and so needn't be its lowest without them, or in another method."], "members": [{"member": "n = 1", "note": "In [Al(C₆H₄O₂)(H₂O)₄]⁺.", "B3LYP-D4": 1.826}, {"member": "n = 2", "note": "In [Al(C₆H₄O₂)₂(H₂O)₂]⁻.", "B3LYP-D4": 1.859}, {"member": "n = 3", "note": "In [Al(C₆H₄O₂)₃]³⁻.", "B3LYP-D4": 1.922}]}]}